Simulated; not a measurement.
{"formula": "CaPbMo2O8", "space_group": "P-3m1", "property": "band gap", "method": {"name": "HSE06, without phonons or spin–orbit coupling, but for the values that name the coupling", "program": "dft"}, "notes": ["The change that spin–orbit coupling makes to the gap is from HSE06 made self-consistent with it."], "structure": {"cell": {"a": 5.917, "c": 7.066}, "sites": [["Ca", "1a", 0, 0, 0], ["Pb", "1b", 0, 0, 0.5], ["Mo", "2d", "1/3", "2/3", 0.2992], ["O", "2d", "1/3", "2/3", 0.5436], ["O", "6i", 0.1675, 0.8325, 0.2228]], "relaxed_in": "r²SCAN", "starting_structure": "a calculated one from the Alexandria database"}, "values": {"band_gap_eV": 4.73, "gap_type": "direct", "valence_top_at": "A", "conduction_bottom_at": "A", "least_direct_gap_eV": 4.73, "band_gap_with_spin_orbit_eV": 4.31, "least_direct_gap_with_spin_orbit_eV": 4.31}, "ground_state": {"method": "r²SCAN", "program": "dft", "energy_above_hull_meV_per_atom": 85, "band_gap_eV": 3.87, "band_gap_with_spin_orbit_eV": 3.48, "magnetic_order": "none"}, "notes_on_the_results": {"on_the_method": {"known_error": "In our tests on 35 oxides of early transition metals to which it gave over 4 eV, HSE06's gap was always wider than the measured one, mostly an edge of absorption, by 1.0 eV on average."}}, "run_times": {"this_property": ["HSE06 single point with band energies (12 atoms, 36 k-points, bands at 3 k-points): 24 s on 16 vCPUs (Intel Xeon).", "HSE06 single point (12 atoms, 18 k-points): 18 s on 16 vCPUs (Intel Xeon).", "HSE06+SOC single point (12 atoms, 18 k-points): 28 s on 16 vCPUs (Intel Xeon).", "Together these used 19 vCPU-minutes."]}}